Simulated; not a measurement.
{"film": "amorphous In–Y oxide (In:Y = 5:1)", "defect": "one added H", "series": "Added H atoms in amorphous In–Y oxide (In:Y = 5:1), from site to site", "method": "Plane-wave PAW DFT in our DFT code, at the one k-point (¼, ¼, ¼) and at the film's own fixed lattice. r²SCAN found the structures, with the middle of a smooth cutoff at 330 eV in the searches and then at 540 eV. HSE06, DD-PBE0 and HISS are single points at those structures, at 510 eV. DD-PBE0 has 1/ε∞ = 0.248 of exact exchange, by the film's calculated ε∞, and HISS is a double range-separated hybrid. An even number of electrons was relaxed without spin, and then tested for a lower magnetic state in r²SCAN, but in the hybrids only at saddles with a narrow gap. \"HSE06, relaxed\" is no single point, but has each structure converged again in HSE06. At each charge DFT relaxed starting structures about the site, and for a full shell that stayed there a learned potential proposed more. The lowest form at the site was taken, which needn't be the lowest in the cell. Where hops were searched, it then settled, step by step, into any lower minimum that it reaches with its electrons kept, either over less than 0.2 eV or, if that minimum is no hop away, by a way no higher than its lowest hop. Values are for the settled form unless they say otherwise. H was searched throughout one sphere, of radius 3.5 Å about an O, so its forms lie at different places. At +1 it's a hydroxyl. At −1 it was searched as H⁻ on metal, and separately as a hydroxyl beside two electrons that metals trap within 4.2 Å of the H, and a level takes the lower of those in each method unless it says otherwise. That second search mostly began by drawing two metals together as the O between them made way, or by making room for a lone pair on any Sn, Sb or Ge. It had no learned potential, hops or settling, so how fast its form arises is unknown, and charge 0 wasn't started from it. A formation energy has the Fermi level at the conduction edge, counts O from ½O₂ and H from ½H₂ at rest, and has Kumagai and Oba's correction for a charge's images. A level (q/q′) is the Fermi level at which those charges tie. Levels are counted from the same method's conduction edge in the perfect cell, with its atoms at rest, so a negative one is in the gap and a positive one in the band. That edge is at Γ, from a 2×2×2 mesh. Electrons that spread over more than a quarter of the atoms are the band's, and give no value. Atoms' shares and charges, lengths and harmonic wavenumbers are r²SCAN's. A free energy adds the ideal gas and three modes for each atom that comes or goes, and no other change in the film's vibrations or edges. To see whether the glass itself had relaxed, each full shell's form was undone, with any missing O put back in the best of up to 25 holes. A form one hop away wasn't, and may include such a gain. It's the end of one of the lowest few hops, and others may end lower. A metal counts as bonded to O and to H within 2.65 and 2.45 Å for In and 2.95 and 2.7 Å for Y. A bond to O is broken or made if it passes that by 0.15 Å on both sides. Coordinates are in Å from the O, the vacant site, the H or the middle of two H.", "film's_making": "The film is modelled by 6 cubic and periodic cells of 150 atoms, with no surface and no hydrogen of their own. They're fully oxidised (In at +3, Y at +3), so no cation dopes them, and they have no carriers. A learned potential cooled each from a melt, at 30 K/ps from 1,900 to 700 K, at no pressure. Its cations began mixed at random, and cells so small can't show whether they would separate. 2 more of this film's cells were dropped for beginning to crystallise. r²SCAN relaxed the cells to zero pressure, though a cube keeps a shear stress, mostly of 1 to 2 GPa, and aged them: it put a vacancy (neutral, and +2) or a proton at each O, or a hydride beside each metal atom, relaxed, undid that and relaxed again, and kept forms that were over 0.04 eV lower with no O–O or metal–metal bond. A wider search can still find lower ones. A sputtered or ALD film isn't made so, and its structure may differ.", "known_errors": "A random sample of defects was repeated, across some tens of amorphous oxides of In or Sn with various other cations. At the same structures, 34 r²SCAN levels differed in VASP by 0.03 eV, and 70 formation energies by 0.05 (root mean squares; 2 and 4% of the gap). From each method's conduction edge, 136 levels lay on average 0.53 eV higher in r²SCAN than in the RPA with G₀W₀'s edge, and 0.38 higher in HSE06 (20 and 14% of G₀W₀'s gap). DD-PBE0's and HISS's differed from the RPA's by 2 and 4% of it (root mean squares), though their gaps are 19 and 23% wider. None of those was a one-electron level, or that of a hydroxyl's own search. At 16 sites in ten oxides with other cations than In, Ga and Zn, about 50% more starts were added to r²SCAN's search for a hydroxyl at −1. Fourteen kept their energy within 0.05 eV. One came out 0.09 eV higher, and one 0.74 lower, which lowers its level by about a third of r²SCAN's gap. The following tests are of the same methods in amorphous In–Ga–Zn oxides. At 34 sites r²SCAN's search was repeated with twice the effort and another seed. Of their 60 forms, 49 kept their energy within 0.05 eV. Seven came out lower, by up to 0.4 eV (about 30% of r²SCAN's gap), and four higher, by up to 0.75. Forms in five compositions were relaxed again in cells eight times as large, in r²SCAN at the lower cutoff and with no new search. Some bare vacancies then gave their electrons to the band, and fell by 0.4 to 1.5 eV (30% of r²SCAN's gap or more), so the small cell can hold forms that a film wouldn't. They were all three neutral ones whose filled level lay within 0.3 eV of the conduction edge, three of 13 from there to 0.7, and seven of nine at +1 within 0.6, but none of 13 deeper forms. With electrons kept at the defect, 39 levels moved by 0.05 eV (root mean square; 4% of that gap), and 81 formation energies by 0.06, but 20 others, in which more than five atoms move over 0.5 Å, by 0.18 (15%). Those tests were made before the hydroxyl was searched at −1. With about twice the starts its energy stayed within 0.05 eV at 17 of 24 sites, fell at six, by up to 0.3 eV (about 25% of r²SCAN's gap), and rose at one, by 0.4. A site then also starts from the whole cell's other minima, which lowered about one in eight, by a median of 0.3 eV and up to 1.2. Others may be missed by as much. In cells eight times as large, 20 forms with two electrons trapped beside one H were relaxed again too. Five of the nine whose filled level lay over r²SCAN's conduction edge or within 0.3 eV of it gave them to the band, but none of 11 deeper ones. With their electrons kept, their levels moved by 0.05 eV (root mean square; 3% of r²SCAN's gap). With the hydroxyl, 13 r²SCAN levels differed in VASP by 0.02 eV (2% of the gap), and 11 lay on average 0.57 eV over the RPA's, HSE06's 0.36 over, DD-PBE0's 0.04 under and HISS's 0.06 over (19, 12, 1 and 2% of G₀W₀'s gap). The correction for images puts its whole charge at the H, which by a model of two point charges lowers its level by about 0.02 eV.", "lab_check": "Nothing that this method gives for defects in this film has been checked against measurements. Against six measured amorphous oxides with Sn or Mg, HSE06's gaps were on average 31% too narrow, and HISS's and DD-PBE0's 12 and 15% off (root mean squares). What follows is of the same method in oxides of In, Ga and Zn alone. We found no measured thermodynamic level or formation energy of this defect in an amorphous film, so those and their trends with composition are unchecked. r²SCAN and HSE06 make H a shallow donor in crystalline ZnO, In₂O₃ and β-Ga₂O₃, as H or muonium is observed to be, while DD-PBE0 and HISS put its (+1/−1) level 0.3 eV under β-Ga₂O₃'s conduction edge. In dense amorphous InGaZnO₄ each method makes the lowest H⁺ stabler than the lowest H⁻ up to the conduction edge, in all eight cells, and in HSE06 no neutral atom was stable at any of 58 sites, as measured carriers and muons imply. A hydroxyl beside two trapped electrons, which was searched after that check, is stabler than the cell's lowest H⁺ at the edge in one of them in DD-PBE0 and HISS, and in none in r²SCAN or HSE06. With no bar set, H⁻'s filled level there (at the 50 or so sites where it stood out from the valence band) was on average 27% shallower in HSE06 than a measured state that grows with H but may be OH's, and 3 to 6% deeper in HISS and DD-PBE0. Five of hydrogen's harmonic wavenumbers in crystalline ZnO and In₂O₃ were 5.3% from measured ones in r²SCAN (root mean square, with the stretches' anharmonicity taken out), which just misses our bar of 5%. HSE06's gap of amorphous InGaZnO₄ is 21% under measured ones, and DD-PBE0's and HISS's are 8 to 9% over.", "cell": {"atoms": "In50 Y10 O90", "side_Å": 12.64, "film's_density_g/cm³": 6.63}, "site": "cell 2, site 68, an O that was chosen at random, apart from its cell's others", "cell's_gap_eV": {"r²SCAN": 1.57, "HSE06": 2.49, "DD-PBE0": 3.17, "HISS": 3.36, "HSE06, relaxed": 2.57}, "calculated_static_permittivity_in_the_correction": 16.1, "charges": [{"charge": "+1", "starting_structures": "54, of which 17 went to another place or bonding", "hydrogen_is": "a hydroxyl", "hydrogen": [{"nearest_O_Å": 0.991, "next_O_Å": 1.77, "between_those_O_Å": 2.74, "nearest_O's_metals": "In at 2.20 Å (6 O), In at 2.30 Å (6 O), Y at 2.47 Å (6 O)", "Bader_charge_e": 0.59}], "from_the_chosen_site_Å": 4.05, "film's_change": {"furthest_move": "O by 0.27 Å"}, "atoms_within_3.5_Å_xyz": "H 0.00 0.00 0.00; O 0.77 0.59 -0.19; O -1.14 -1.36 0.03; O -0.70 0.15 2.40; Y -0.32 0.64 -2.40; In -0.10 -1.79 1.81; In 2.25 -0.89 -0.88; In 0.88 1.54 1.90; O 0.68 -1.50 -2.12; O -2.05 1.32 -1.13; In -2.86 -0.18 0.24; O 1.68 -2.31 0.77; In -0.72 -2.85 -1.39; O 0.13 3.27 1.03", "H's_wavenumbers_cm⁻¹": [3203, 1165, 941], "formation_energy_eV": {"r²SCAN": -0.72, "HSE06": -0.67, "DD-PBE0": -0.36, "HISS": -0.41, "HSE06, relaxed": -0.64}, "of_which_the_images'_correction_in_r²SCAN_eV": 0.1, "a_lower_form_one_hop_away": {"hop": "the proton moves to another O", "barrier_in_r²SCAN_eV": 0.55, "formation_energy_eV": {"r²SCAN": -0.85, "HSE06": -0.75, "DD-PBE0": -0.45, "HISS": -0.47, "HSE06, relaxed": -0.73}}, "to_add_for_a_free_energy_eV": {"for its H, against 0.05 bar of H₂": {"100 °C": 0.45, "250 °C": 0.57}}}, {"charge": "0", "searched_without": "any start from the hydroxyl beside trapped electrons, which with one electron may be a form too, and the lowest", "starting_structures": "2, of which 2 gave electrons to the conduction band", "no_form": "r²SCAN found none here, and the hybrids weren't tried."}, {"charge": "−1", "searched_as": "H⁻ on metal", "starting_structures": "45, of which 10 went to another place or bonding and 12 gave electrons to the conduction band", "hydrogen_is": "H on metal", "hydrogen": [{"nearest_O_Å": 2.226, "its_metals": "In at 1.82 Å (5 O), In at 1.90 Å (5 O)", "Bader_charge_e": -0.43}], "from_the_chosen_site_Å": 3.43, "film's_change": {"furthest_move": "O by 0.86 Å", "move_over_0.5_Å": "1 O", "bonds_broken": "1 In–O", "bonds_made": "1 In–O"}, "atoms_within_3.5_Å_xyz": "H 0.00 0.00 0.00; In -0.74 -0.27 1.65; In 1.22 1.44 0.20; O 0.85 -0.51 -1.99; O -2.18 -1.27 0.31; O 0.70 1.21 2.30; O -0.34 2.51 -0.97; O 2.72 -0.11 0.34; In 0.17 1.28 -2.63; O 0.04 -2.30 1.88; O -2.16 1.41 1.61; In -2.21 -0.98 -1.84; O 1.25 -2.95 -0.42; In -1.04 -3.08 0.22; O 2.16 1.85 -1.77; In 2.41 -2.18 1.11; O -3.14 0.93 -1.14", "H's_wavenumbers_cm⁻¹": [1546, 1241, 556], "highest_filled_Kohn–Sham_level_with_over_8%_on_H,_where_near_or_over_the_valence_edge_eV": {"r²SCAN": -1.06, "HSE06": -1.85, "DD-PBE0": -2.52, "HISS": -2.63, "HSE06, relaxed": -1.93}, "formation_energy_eV": {"r²SCAN": 1.19, "HSE06": 1.03, "DD-PBE0": 0.72, "HISS": 0.61, "HSE06, relaxed": 1.0}, "of_which_the_images'_correction_in_r²SCAN_eV": 0.09, "to_add_for_a_free_energy_eV": {"for its H, against 0.05 bar of H₂": {"100 °C": 0.32}}}, {"charge": "−1", "searched_as": "a hydroxyl beside two trapped electrons", "starting_structures": "86, of which 43 gave electrons to the conduction band, 17 went to another place or bonding and 9 trapped their charge elsewhere in the film", "hydrogen_is": "a hydroxyl", "hydrogen": [{"nearest_O_Å": 0.968, "next_O_Å": 2.09, "between_those_O_Å": 2.8, "nearest_O's_metals": "Y at 2.30 Å (6 O), In at 2.32 Å (6 O), Y at 2.48 Å (7 O)", "Bader_charge_e": 0.55}], "trapped_electrons": {"of_the_highest_filled_level": "In with 4 O has 21% (and gains 0.73 e), In with 5 O has 13% (and gains 0.43 e)", "closest_of_those_metals": "In–In at 2.79 Å, against 3.55 in the perfect film"}, "from_the_chosen_site_Å": 0.71, "film's_change": {"furthest_move": "O by 1.41 Å", "move_over_0.5_Å": "7 O and 2 In", "bonds_broken": "7 In–O and 2 Y–O", "bonds_made": "6 In–O and 1 Y–O"}, "atoms_within_3.5_Å_xyz": "H 0.00 0.00 0.00; O -0.79 0.56 -0.02; O 0.38 -1.67 1.21; O 0.85 -0.46 -2.16; In -1.40 -0.46 1.97; In -0.13 -2.22 -1.18; Y 0.07 2.51 0.87; O 2.10 1.69 0.25; O 0.20 0.85 2.70; Y -1.03 1.08 -2.43; In 2.60 0.50 -1.44; O -0.25 2.92 -1.31; O -2.94 -1.11 0.68; In 1.58 -0.85 2.72", "H's_wavenumbers_cm⁻¹": [3675, 817, 687], "trapped_electrons'_Kohn–Sham_level_eV": {"r²SCAN": -0.52, "HSE06": -1.05, "DD-PBE0": -1.7, "HISS": -1.55, "HSE06, relaxed": -1.14}, "formation_energy_eV": {"r²SCAN": 0.83, "HSE06": 0.7, "DD-PBE0": 0.39, "HISS": 0.55, "HSE06, relaxed": 0.65}, "of_which_the_images'_correction_in_r²SCAN_eV": 0.04, "relaxed_at_+1,_in_r²SCAN_at_the_lower_cutoff": {"over_the_form_given_at_+1_eV": 0.58, "film's_furthest_atom_from_its_first_place_Å": 0.91}}], "level_(+1/−1)_from_the_conduction_edge_eV": {"r²SCAN": 0.78, "HSE06": 0.68, "DD-PBE0": 0.38, "HISS": 0.48, "HSE06, relaxed": 0.65}, "that_level_with_each_form_at_−1_eV": {"searched as H⁻ on metal": {"r²SCAN": 0.96, "HSE06": 0.85, "DD-PBE0": 0.54, "HISS": 0.51, "HSE06, relaxed": 0.82}, "searched as a hydroxyl beside two trapped electrons": {"r²SCAN": 0.78, "HSE06": 0.68, "DD-PBE0": 0.38, "HISS": 0.48, "HSE06, relaxed": 0.65}}, "that_level_with_the_lower_forms_one_hop_away_eV": {"r²SCAN": 0.84, "HSE06": 0.73, "DD-PBE0": 0.42, "HISS": 0.51, "HSE06, relaxed": 0.69}, "stable_charge_at_the_conduction_edge,_before_any_hop": {"r²SCAN": "+1", "HSE06": "+1", "DD-PBE0": "+1", "HISS": "+1", "HSE06, relaxed": "+1"}, "those_methods_agree_on_it": true, "notes": ["At charge +1, it settled outside the places or the bonding that were searched, and the values are for where it went.", "In the second form at −1, the film doesn't go back once the defect is undone, but in r²SCAN stays 0.22 eV over where it began."], "note_on_the_runs": "A run of rough relaxations has up to four, with the time of all and the steps of the longest.", "run_times": ["rough r²SCAN relaxations of a search, in our DFT code, 56 runs (150 to 151 atoms): 55 to 1,836 s each on 4 vCPUs (AMD EPYC, Intel Xeon).", "relaxations with a learned potential, and not DFT, 2 runs (151 atoms): 3 to 5 s each on one shared H100.", "r²SCAN relaxation and single point, in our DFT code, 6 runs (150 to 151 atoms): 234 to 897 s each on 8 vCPUs (AMD EPYC, Intel Xeon).", "single points in HSE06, DD-PBE0, HISS, with the search for lower states, in our DFT code, 4 runs (150 to 151 atoms): 630 to 920 s each on 16 vCPUs (AMD EPYC).", "HSE06 relaxation and single point, in our DFT code, 4 runs (150 to 151 atoms): 398 to 1,397 s each on 16 vCPUs (AMD EPYC, Intel Xeon).", "r²SCAN force constants by finite differences, in our DFT code, 3 runs (151 atoms): 314 to 458 s each on 8 vCPUs (AMD EPYC, Intel Xeon).", "the molecule H₂ in each method, in our DFT code (2 atoms): 56 s on one H200.", "single points in r²SCAN, HSE06, DD-PBE0, HISS, with the search for lower states, in our DFT code (150 atoms): 1,743 s on 32 vCPUs (AMD EPYC).", "single points in HSE06, with the search for lower states, in our DFT code (150 atoms): 34 s on one H100."]}